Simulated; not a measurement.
{"formula": "Ho2O2Se", "space_group": "P-3m1", "property": "Seebeck coefficient against doping and temperature", "of": {"carriers": "holes"}, "method": {"name": "Boltzmann equation at a constant relaxation time, on HSE06's bands without spin–orbit coupling, as our own script fitted them to its levels and r²SCAN's", "program": "Our DFT code and BoltzTraP2 26.3.1", "known_error": "In our only tests with gaps over 1 eV in r²SCAN, on three oxides and TiCoSb, whose gaps reach 2.2 eV, it fell short of all 14 measured coefficients, typically by a third. Those tests were with spin–orbit coupling."}, "notes": ["BoltzTraP2 interpolated the bands from 196 k-points that symmetry leaves distinct, and misses further points near the edges by about 2 meV.", "Each mass is that of one parabolic band with as many holes and the same conductivity or Seebeck coefficient.", "The values without an axis are for grains of all orientations side by side.", "While one sign of carrier conducts, the coefficient depends on how the relaxation time changes with energy, and not on its length. The second set of values has scattering in proportion to the density of states, which in doped crystals missed measurements by more, nearly always falling short, and sometimes had the wrong sign.", "The highest power factor is sought among the dopings of 10¹⁷ to 10²¹ per cm³ that give the coefficient the carriers' own sign, and leave the Fermi level within 0.5 eV of the gap.", "Doping only moves the Fermi level in the static crystal's bands, which is crude at 10²¹ per cm³. Phonon drag and polarons are left out, and whether the crystal can be so doped or so heated isn't calculated.", "The remaining notes are on the crystal's structure and ground state.", "Ho is calculated as trivalent, with its 4f electrons held in the core, so their moment and levels are left out. Its PAW file is pslibrary's, regenerated with an added f projector that was set by agreement with VASP.", "The gap in r²SCAN is usually too narrow, but the 4f levels that are left out, above all Pr's and Tb's, can really lie inside a wide gap, and make the real one narrower still."], "caution": "Some of these results are doubtful; see the notes after them.", "structure": {"cell": {"a": 3.8, "c": 6.754}, "sites": [["Ho", "2d", "1/3", "2/3", 0.2915], ["O", "2d", "1/3", "2/3", 0.6253], ["Se", "1a", 0, 0, 0]], "relaxed_in": "r²SCAN", "starting_structure": "a measured one from the Crystallography Open Database"}, "values": {"net_doping_per_cm3": [1e+18, 1e+19, 1e+20, 1e+21], "seebeck_coefficient_microvolt_per_K": {"300 K": [573, 375, 187, 45], "600 K": [654, 456, 261, 84], "900 K": [697, 499, 302, 115]}, "seebeck_coefficient_with_scattering_by_density_of_states_microvolt_per_K": {"300 K": [522, 325, 144, 38], "600 K": [616, 418, 227, 71], "900 K": [667, 469, 274, 98]}, "seebeck_coefficient_by_axis_microvolt_per_K": {"a": {"300 K": [574, 377, 188, 45], "600 K": [656, 458, 262, 85], "900 K": [698, 500, 303, 116]}, "c": {"300 K": [547, 350, 159, 26], "600 K": [618, 420, 224, 60], "900 K": [662, 463, 267, 91]}}, "conductivity_over_relaxation_time_1e18_per_ohm_m_s": {"300 K": [0.04, 0.4, 4.0, 34], "600 K": [0.038, 0.38, 3.7, 33], "900 K": [0.035, 0.35, 3.5, 32]}, "conductivity_over_relaxation_time_by_axis_1e18_per_ohm_m_s": {"a": {"300 K": [0.057, 0.57, 5.7, 50], "600 K": [0.054, 0.54, 5.3, 48], "900 K": [0.051, 0.51, 5.0, 46]}, "c": {"300 K": [0.0065, 0.064, 0.59, 2.8], "600 K": [0.0047, 0.047, 0.44, 2.7], "900 K": [0.0037, 0.037, 0.35, 2.5]}}, "fermi_level_below_the_valence_band_top_eV": {"300 K": [-0.11, -0.05, 0.03, 0.19], "600 K": [-0.27, -0.15, -0.02, 0.18], "900 K": [-0.45, -0.27, -0.09, 0.17]}, "conductivity_mass_in_electron_masses": {"300 K": [0.7, 0.7, 0.71, 0.83], "600 K": [0.75, 0.75, 0.76, 0.86], "900 K": [0.8, 0.8, 0.81, 0.89]}, "seebeck_mass_in_electron_masses": {"300 K": [1.8, 1.8, 1.8, 1.5], "600 K": [1.7, 1.7, 1.7, 1.5], "900 K": [1.6, 1.6, 1.6, 1.4]}, "highest_power_factor_over_relaxation_time_1e10_W_per_m_K2_s": {"300 K": 15, "600 K": 32, "900 K": 47}, "doping_at_that_power_factor_per_cm3": {"300 K": 2e+20, "600 K": 3e+20, "900 K": 5e+20}, "seebeck_coefficient_at_that_power_factor_microvolt_per_K": {"300 K": 140, "600 K": 162, "900 K": 168}, "gap_of_these_bands_eV": 3.14}, "ground_state": {"method": "r²SCAN", "program": "our DFT code", "energy_above_hull_meV_per_atom": 0, "magnetic_order_without_4f_moments": "none"}, "notes_on_the_results": {"notes": ["The bands are r²SCAN's, corrected by a fit to HSE06's own levels at 60 k-points. Near the edges the fit misses a point that is left out of it by about 1 meV, on average.", "The bands have a gap of 3.14 eV, against a gap of 2.53 eV in r²SCAN. The 4f electrons of Ho are held in the core. That leaves out their moments, which would scatter the carriers, and their levels, which may lie in the gap and trap them.", "Within 0.3 eV of their top, the valence bands have maxima at A (one valley, shared by 2 bands). Valleys with a barrier of under 15 meV between them count as one.", "These bands leave out spin–orbit coupling, which our DFT code can't give with the PAW files that we made to hold 4f in the core. It would change the coefficient wherever it splits or moves a band's edge, and may well split the holes', which several bands share. In VASP's r²SCAN, the bands have a gap of 2.37 eV with it, and a gap of 2.54 eV without.", "The remaining notes are on the crystal's structure and ground state.", "An estimate puts this formula's other structure higher. It rests on a stored DFT result in VASP's r²SCAN+rVV10, shifted by a fit to the scale of our DFT code's r²SCAN. Only the shift depends on a structure that a learned potential relaxed."]}, "run_times": {"this_property": ["Our DFT code, r²SCAN single point with band energies, 4 runs (5 atoms, 144 k-points): from 6 s (bands at 12 k-points) to 9 s (bands at 100 k-points) on 4 vCPUs (AMD EPYC), summing to 29 s.", "Gaussian-process model of a hybrid's correction to the bands, 3 runs: 1 s each on 4 vCPUs (AMD EPYC), summing to 3 s.", "Our DFT code, HSE06 single point with band energies, 2 runs (5 atoms, 75 k-points, light settings): 83 s (bands at 20 k-points) and 1.8 min (bands at 28 k-points) on 16 vCPUs (AMD EPYC).", "BoltzTraP2, band interpolation and Boltzmann transport (5 atoms, 4 bands, 196 irreducible k-points): 7 s on 4 vCPUs (AMD EPYC).", "BoltzTraP2, band interpolation and search for valleys (5 atoms, 4 bands, 196 irreducible k-points): 4 s on 4 vCPUs (AMD EPYC).", "Together these used 54 vCPU-minutes."]}}